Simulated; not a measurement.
{"formula": "BaSn2O3", "space_group": "C2/c", "property": "point defect", "of": {"defect": "Ba on Sn's site"}, "method": {"name": "DD-RSH-CAM supercell at one k-point, with the atoms held where r²SCAN left them after a search in PBEsol, and corrected for its size", "program": "VASP 6.6.1, with our DFT code for the band gap and the permittivities, and pydefect 0.10.1 for the correction"}, "notes": ["An electron that might trap itself beside it wasn't sought. Only the nearest neighbours are listed, so longer bonds may be left out.", "In our tests on nine oxides of Zn, Cd or main-group metals, DD-RSH-CAM's gap was always wider than the measured one, by 0.7 eV on average. So this gap may be too wide, and levels may lie nearer one edge or both than is given.", "The remaining notes are on the crystal's structure and ground state.", "The gap in r²SCAN is typically 20 to 30% too narrow, by our tests."], "values": {"host_band_gap_eV": 2.11, "stable_charges": [0], "transition_levels": []}, "structure": {"cell": {"a": 5.69, "b": 10.822, "c": 8.15, "beta": 90.79}, "sites": [["Ba", "4e", 0, 0.0126, 0.25], ["Sn", "8f", 0.0063, 0.3238, 0.5065], ["O", "4e", 0, 0.6283, 0.25], ["O", "8f", 0.1341, 0.1419, 0.5191]], "relaxed_in": "r²SCAN", "starting_structure": "a calculated one from the Open Quantum Materials Database"}, "ground_state": {"method": "r²SCAN", "program": "our DFT code", "energy_above_hull_meV_per_atom": 83, "magnetic_order": "none"}, "notes_on_the_results": {"notes": ["Charges from +2 to −2 were calculated, in a supercell of 48 atoms whose images lie 10.2 Å apart. There, at one mean-value k-point, away from Γ, VASP relaxed 18 defect structures with PBEsol, and then, with r²SCAN, the best at each charge that the defect held. A relaxation stops, often at its first step in the second functional, once it is predicted to gain under 4 meV more in the first or 8 meV in the second, and that gain is counted. One that runs out of steps may have up to 50 meV left. The size correction (after Kumagai and Oba) uses a static permittivity of 11 to 32 by axis. Of two sites it is on the one that is lowest at a charge of 0, by 0.03 eV in PBEsol. Its other charges were started only there, and on another site its levels may differ.", "VASP then ran DD-RSH-CAM on one of the defect's structures and on the perfect cell, with the atoms held. Those are the states that were stable in r²SCAN or might become so, and the hybrid hasn't tested any other charge. The valence-band top is the perfect cell's highest level, moved by r²SCAN's step from its k-point to the true top, and the gap of 2.1 eV is DD-RSH-CAM's by our DFT code. These values leave out spin–orbit coupling, which hardly changes the ground state's gap. DD-RSH-CAM's share of exact exchange falls from 100% at short range to 18% at long range, which is the inverse of the crystal's electronic permittivity, and is half way between at 0.4 Å.", "The defect is neutral at every Fermi level, with no level found in the gap. No positive state was found to be stable in the gap. No negative state was found to be stable in the gap.", "Counting from the valence-band top, the study from r²SCAN's energies, in HSE06's gap of 1.7 eV, has no level in the gap.", "At a charge of 0, it has 3 O at 2.50 to 2.59 Å, where Sn had 3 O at 2.05 to 2.10 Å, and lies 0.6 Å off the site.", "The remaining notes are on the crystal's structure and ground state.", "The crystal's relaxation began in space group P-1 with 12 atoms in the primitive cell, and ended within 0.03 Å of the higher symmetry of space group C2/c."], "on_the_method": {"known_error": "This sort of defect wasn't checked systematically, but donors' levels deeper than 0.1 eV were 0.4 eV from measured ones on average, and anion vacancies' 0.2 eV."}}, "run_times": {"this_property": ["Our DFT code, r²SCAN DFPT permittivity and Born charges with their ground state (12 atoms, 75 k-points, further k-points of its own for the field's response): 46 s on 16 vCPUs (AMD EPYC).", "Our DFT code, RPA@r²SCAN dielectric matrix at one q-point with its ground state (12 atoms, 4 k-points, 1,047 empty bands, 150 eV screening cutoff): 29 s on 16 vCPUs (AMD EPYC).", "Our DFT code, DD-RSH-CAM single point (12 atoms, 75 k-points): 4.9 min on 16 vCPUs (AMD EPYC).", "Our DFT code, DD-RSH-CAM's screened stand-in single point with band energies (12 atoms, 75 k-points, bands at 6 k-points): 7.5 min on 16 vCPUs (AMD EPYC).", "Our DFT code, r²SCAN single point (12 atoms, 48 k-points): 12 s on 4 vCPUs (AMD EPYC).", "Our DFT code, r²SCAN single point (12 atoms, 168 k-points): 12 s on 16 vCPUs (AMD EPYC).", "Our DFT code, HSE06 single point with band energies (12 atoms, 75 k-points, bands at 6 k-points): 6.8 min on 16 vCPUs (AMD EPYC).", "Our DFT code, r²SCAN single point with band energies (12 atoms, 80 k-points, bands at 4 k-points): 19 s on 4 vCPUs (AMD EPYC).", "Our DFT code, r²SCAN DFPT Γ-point phonons, permittivity and Born charges with their ground state (12 atoms, 75 k-points, further k-points of its own for the field's response): 69 s on 16 vCPUs (AMD EPYC).", "Our DFT code, r²SCAN DFPT Γ-point phonons with their ground state (12 atoms, 252 k-points): 1.8 min on 16 vCPUs (AMD EPYC).", "pydefect, finite-size charge corrections, 15 runs: 2 to 4 s each on 4 vCPUs (AMD EPYC), summing to 34 s.", "Its runs, timed or not, include those on the perfect crystal, and the semilocal search for the defect's structures."]}}